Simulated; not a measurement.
{"formula": "BaPtZn3", "space_group": "Cmcm", "property": "optical response and colour of a metal", "method": {"name": "r²SCAN", "program": "dft", "known_error": "In our tests on 21 metals, its reflectance near 633 nm missed the measured one by 4 percentage points in the median, but by 19 to 28 in copper, TiN and AuAl₂, and in an earlier test by 38 in VN."}, "notes": ["The spectrum is that of independent particles, without local fields or spin–orbit coupling. The free electrons' damping isn't calculated, but taken as 0.1 eV. The transitions between bands are smeared by 0.1 eV, and their lifetimes, which would smooth peaks and dips, are left out.", "A reflectance is a flat surface's at normal incidence, and the colour is that of its mirror reflection in daylight. They and ε are means over polarisations. The film is free-standing and has that mean ε, and the sunlight is AM1.5G. The sphere is far smaller than the wavelength, and a value for a range is a mean over photon energy.", "The lowest plasmon is taken as the first energy at which ε₁ rises through zero with an ε₂ under 2, or under 5 if that zero is sharp. The strongest peak of energy loss can lie far higher. Over 8 eV ε₁ often grazes zero, so the plasmon can be many eV wide, and another zero could have counted. Its energy hasn't been tested against measurement."], "caution": "The crystal's structure or ground state is in some doubt; see the notes after the results.", "values": {"unscreened_plasma_energy_of_free_electrons_eV": 3.8, "least_unscreened_plasma_energy_over_polarisations_eV": 2.47, "polarisation_of_plasmon_and_onset": "along a", "lowest_plasmon_eV": 10.17, "interband_onset_eV": null, "reflectance_percent": {"450 nm": 43, "550 nm": 57, "633 nm": 65, "650 nm": 65}, "permittivity_at_633_nm": {"ε1": -9.3, "ε2": 12}, "interband_ε2": {"0.5 eV": 59, "0.75 eV": 49, "1 eV": 36, "1.25 eV": 24, "1.5 eV": 20, "2 eV": 11, "3 eV": 6.7, "5 eV": 5.4}, "plasmonic_quality_−ε1/ε2_at_633_nm": 0.75, "colour_CIELAB": {"L*": 81, "a*": 2, "b*": 15, "C*": 15}, "sunlight_absorbed_by_an_opaque_piece_percent": 38, "daylight_through_a_10_nm_film_percent": 41, "width_of_hyperbolic_range_eV": 0.0, "absorption_of_a_small_sphere_in_water_um2_per_um3": {"400 to 700 nm": 29, "700 to 1350 nm": 5.5}, "mean_interband_ε2_from_800_to_2500_nm": 36}, "structure": {"cell": {"a": 4.345, "b": 17.111, "c": 5.975}, "sites": [["Ba", "4c", 0, 0.0761, 0.25], ["Pt", "4c", 0, 0.828, 0.25], ["Zn", "4c", 0, 0.4155, 0.25], ["Zn", "8f", 0, 0.2886, 0.0204]], "relaxed_in": "r²SCAN", "starting_structure": "a calculated one from the Alexandria database"}, "ground_state": {"method": "r²SCAN", "program": "dft", "energy_above_hull_meV_per_atom": 37, "magnetic_order": "none"}, "notes_on_the_results": {"notes": ["The free electrons' plasma energy is 3.80 eV (4.7 along a, 2.5 along b and 3.9 along c). The plasmon is given for light polarised along a, where the crystal conducts best. That polarisation's ε₁ first rises through zero at 3.75 eV, but with an ε₂ of 5.9 that is too damped to count as a plasmon. The lowest zero that is sharp, or has little loss, is the plasmon at 10.17 eV.", "For light polarised along a, the ε₂ of the transitions between bands is already over 1 at 0.3 eV, the lowest energy that is looked at, so no onset is given. A clear window, in which it stays under 1 just above the plasmon, is looked for only where the plasmon lies under 5 eV.", "At 633 nm, depending on the polarisation, it reflects 70% along a, 62% along b and 62% along c, a contrast of 9 points by the unrounded values.", "The absorption of a small sphere of it in water has no strong, clear peak between 0.5 and 5 eV, but rises to 83 μm² per μm³ by 5 eV. The sphere's plasmon needs ε₁ near −3.5 and a small ε₂.", "From 2.93 eV to 3.75 eV, ε₁ is negative for one polarisation and positive for another, and that is the widest of several such stretches. But to count as hyperbolic it has to be larger in size than ε₂ in both, and no such range is 0.05 eV wide. Within that stretch it comes nearest at 3.36 eV, where ε is −2.9 + 6.4i along a, 0.43 + 7.1i along b and 2.3 + 6.1i along c.", "The remaining notes are on the crystal's structure and ground state.", "Another structure of this formula, one from OQMD in space group Imma, lies 36 meV per atom below the crystal."]}, "run_times": {"this_property": ["r²SCAN single point with independent-particle optics (10 atoms, 288 k-points, 149 bands, k·p interpolation between the k-points): 3.6 min on 4 vCPUs (Intel Xeon)."]}}